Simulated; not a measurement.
{"formula": "Ni3(PO4)2", "space_group": "P2_1/c", "property": "barrier to an ion's migration", "of": {"ion": "Ni", "charge": 2, "mechanism": "vacancy", "path": "the easiest"}, "method": {"name": "r²SCAN+U (U = 2.4 eV on Ni) in a supercell, on paths from nudged elastic bands in the learned potential PET-OMat", "program": "The DFT code, with UPET 0.3.1 and ASE 3.30 for the paths", "known_error": "For doubly charged ions in magnets we have compared only two barriers with measurements, and r²SCAN+U was within the measured range for Co in CoO, and 0.4 eV above it for Ni in NiO, where half of that came from a saddle that ended in a higher electronic state."}, "notes": ["The barrier is the least energy, above the lowest form of one isolated vacancy, at which the hops that were found join into an endless path. The energy to make the vacancy, its binding to other defects, and zero-point motion are left out.", "The potential's own figures and the size corrections come from structures that the learned potential PET-OMat relaxed and DFT didn't. The potential was trained on PBE, and has no notion of charge.", "Each energy has its own size correction, for the strain between the defect and its periodic copies, which the potential finds in a cell of 312 atoms. By a sum over point charges, the charge's interaction with its copies makes the barrier too high by about 0.6 eV divided by the static permittivity, which wasn't calculated.", "An element's sites are numbered in the order in which the structure lists them.", "The search follows a limited number of forms and hops, and can miss a lower path.", "Fixed settings of the search for hops, unless a run says otherwise: BFGS relaxes the defect's forms to 0.015 eV/Å or for 150 steps, whichever comes first. Each hop is first relaxed halfway along, in up to 5 of the roomiest ways past the atoms in between. Only hops that may bear on a barrier, and a few more, get a band, by one of those ways. Another way gets one only if its middle lies below that band's top, so a lower way can be missed. A band starts with 5 to 9 images between its ends, and has springs of 1 eV/Å² and the improved tangent. FIRE moves it to 0.3 eV/Å or for 25 steps, and then, with its top image climbing and looser limits for the others, to 0.04 eV/Å or for 80 steps. A band that passes a resting place is split there. A top image that hasn't settled is then moved on its own, by BFGS. A hop is given up if its ends relax to other places, if over 0.12 eV/Å is left on its top image, or if an atom jumps over 2.2 Å between images. In a larger cell BFGS relaxes each form and saddle to 0.01 eV/Å or for 110 steps, with a saddle kept from moving along its unstable mode, or along its band if none is found. It counts as lost there if its fastest atom's distance to one of its 4 nearest neighbours changes by over 0.3 Å. Any band still running 120 minutes into the search is stopped, and so is any relaxation at 180 minutes.", "Fixed settings of the denser bands in PET-OMat: up to 12 hops that still have no saddle, and may decide the easiest path or the barrier that was asked for, get such bands from two starts, and keep the lower. Those have 7 to 35 images between their ends, whatever number the run has set, and springs of 5 eV/Å². FIRE moves them whole for up to 250 steps, and only then do their top images climb, by BFGS. They are given up 220 minutes into the search, and in this potential the search's other two limits on time are 180 minutes longer than usual.", "Fixed settings of DFT's correction of a hop: it takes up to 10 quasi-Newton steps, which start from the potential's force constants and move no atom over 0.2 Å. They end once the next is predicted to change the energy by under 0.02 eV, or 0.06 after the last that is allowed, and that change is added. A saddle whose first forces reach 0.15 eV/Å (rms) is also tested by a step off it, if any step is left.", "The remaining notes are on the crystal's structure and ground state.", "In our tests on oxides of divalent Mn or Ni, the gap in r²SCAN with a U was mostly too narrow, by up to 1.8 eV.", "r²SCAN+U can choose the wrong magnetic order, or give one to a crystal that really has none."], "caution": "Some of these results are doubtful; see the notes after them.", "structure": {"cell": {"a": 5.833, "b": 4.705, "c": 10.119, "beta": 91.07}, "sites": [["Ni", "2a", 0, 0, 0], ["Ni", "4e", 0.2575, 0.0133, 0.7261], ["P", "4e", 0.249, 0.578, 0.9052], ["O", "4e", 0.0341, 0.7345, 0.838], ["O", "4e", 0.2325, 0.2452, 0.3986], ["O", "4e", 0.2437, 0.6922, 0.0478], ["O", "4e", 0.4489, 0.7003, 0.8269]], "relaxed_in": "r²SCAN+U (U = 2.4 eV on Ni)", "starting_structure": "a measured one from the Crystallography Open Database"}, "values": {"barrier_eV": 1.5, "path_crosses_the_crystal": "along b", "hops_calculated_in_DFT": [{"between": "Ni1 and Ni2", "length_Å": 3.55, "direction": "along ⟨121⟩", "saddle_above_the_lowest_form_eV": 1.44}, {"between": "Ni1 and Ni2", "length_Å": 3.63, "saddle_above_the_lowest_form_eV": 1.5}, {"between": "Ni2 and Ni2", "length_Å": 3.7, "saddle_above_the_lowest_form_eV": 1.66}, {"between": "Ni1 and Ni2", "length_Å": 5.1, "saddle_above_the_lowest_form_eV": 1.74}], "neighbours_of_the_moving_ion": {"at_the_limiting_saddle": "3 O at 1.82 to 2.04 Å, 3 more O at 2.31 to 2.60 Å and 3 P at 2.65 to 3.07 Å", "nearest_other_atom_there": "Ni at 2.76 Å", "nearest_O_there_had_they_not_moved": "1.52 to 2.11 Å", "nearest_O_when_it_is_on_its_lattice_site": "6 at 2.01 to 2.18 Å"}, "size_correction_in_the_barrier_eV": -0.13, "by_the_learned_potential_alone": {"barrier_eV": 1.59, "energies_along_the_limiting_hop_without_size_correction_eV": [0.0, 0.56, 1.4, 1.72, 1.67, 1.63, 1.65, 1.12, 0.67], "limiting_hop_bows_by_Å": 0.6}}, "ground_state": {"method": "r²SCAN+U", "program": "dft", "energy_above_hull_meV_per_atom": 0, "magnetic_order": "ferrimagnetic", "kind_of_order_is_decided_in_this_method": false}, "notes_on_the_results": {"notes": ["The supercell has 104 atoms and repeats every 11.1 Å, with the crystal's lattice held. The vacancy is made by removing Ni²⁺, against a uniform background charge, so no polaron goes with it.", "As the potential relaxes it, without DFT, the vacancy is lowest at Ni1. It is 0.64 eV higher at Ni2.", "The supercell's net moment is 14.0 μB with the vacancy at rest, and 14.0 at the saddle, where the moving Ni has 1.6. Each was started from one pattern of spins, and other states of the spins or orbitals, which weren't searched, could shift the barrier. Hops that differ only in the spins of their two sites count as one, so another of them may be lower.", "On the potential's vacancy and saddle, r²SCAN+U found forces of 0.16 eV/Å (rms). Relaxing them in r²SCAN+U moved atoms by up to 0.06 Å. That took 1 step for the vacancy and 1 step for the saddle.", "Of 8 candidate hops, the potential has a finished band for 5. With no correction for the cell's size, it has the limiting hop's top at 1.72 eV. The lowest hop that this calculation left to the potential is one from Ni1 to Ni2, of 3.18 Å along [1 0 −1], with its top at 1.91 eV. Those with no finished band include one from Ni2 to Ni2, of 4.71 Å along b, whose roughly relaxed middle lies at 2.88 eV.", "The limiting hop has another hump, at 1.65 eV in the potential, which DFT didn't calculate, so the barrier may be higher.", "By the potential alone, on structures that it relaxed and with its size corrections, joining hops into one network in the (1 0 −2) plane takes 0.11 eV more than its own easiest path.", "Joining hops into one network in all three directions takes 1.83 eV, by a calculation that rests partly on structures which only the potential relaxed.", "For such a defect a potential can be much farther from DFT than for a simple ion in a salt. To the potential this lattice is squeezed, with a mean pressure of 3.4 GPa, which can shift its own values. PET-OMat learned the oxides and fluorides of Ni with a Hubbard U. PET-OMat takes no spins as input, and learned mostly from parallel ones.", "In the supercell the potential has 1.72 eV for the saddle that limits its own easiest path, and on the same structures, with no atom moved, a second potential, MACE-MPA-0, has 1.65 eV.", "The remaining notes are on the crystal's structure and ground state.", "The magnetic order is undecided, since the lowest states are too close to rank with confidence.", "The gap depends on the order: in r²SCAN+U and on the same k-points, another state, with opposed spins and no net moment, has a gap that is 0.06 eV wider."]}, "run_times": {"this_property": ["The learned potential PET-OMat, relaxations and nudged elastic bands for a vacancy's hops, then single points of the smaller cell in MACE-MPA-0 (103 atoms, at least 5 paths, minima and saddles relaxed again with 311 atoms): 9.9 min on 16 vCPUs (Intel Xeon).", "The learned potential PET-OMat, finite-difference Hessian to precondition DFT's steps, 5 runs (103 atoms): 81 s to 2.0 min each on 4 vCPUs (AMD EPYC), summing to 9.1 min.", "r²SCAN+U single point, 12 runs (103 atoms, 1 k-point, spin-polarised, charged cell): 18 to 43 s each on 16 vCPUs (AMD EPYC), summing to 5.8 min.", "Together these used 4.8 vCPU-hours."]}}